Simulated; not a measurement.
{"formula": "Zr2Co2Sn", "space_group": "Cmmm", "property": "magnetic moments under pressure", "method": {"name": "r²SCAN, from cells of slightly less and more volume with the shape and atoms relaxed, at 0 K", "program": "dft", "known_error": "In our tests of r²SCAN on three strongly magnetic metals, the net moment's fall with pressure was within 12% of the measured one in two of them, but three times too small in YFe₂, and in 29 crystals whose d ln m/d ln V was 1 or more, another meta-GGA found no magnetic order in half, and typically differed by a factor of two in the rest."}, "notes": ["The values leave out spin–orbit coupling.", "The remaining notes are on the crystal's structure and ground state.", "r²SCAN puts the magnetic metals Cr, Fe and Co too low in energy beside many of their compounds, so one that has been made can seem unstable, most of all where that element is among its competing phases.", "A non-collinear magnetic order, of which none was calculated, may be lower.", "r²SCAN can give a metal moments that are too large, or that the real one lacks, and can choose the wrong order."], "caution": "The crystal's structure or ground state is in some doubt; see the notes after the results.", "structure": {"cell": {"a": 4.014, "b": 13.277, "c": 3.32}, "sites": [["Zr", "4i", 0, 0.1394, 0], ["Co", "4j", 0, 0.3011, 0.5], ["Sn", "2c", 0.5, 0, 0.5]], "relaxed_in": "r²SCAN", "starting_structure": "a calculated one from the Alexandria database"}, "values": {"log_moment_slope_with_log_volume": 1.28, "hydrostatic_bulk_modulus_GPa": 121}, "ground_state": {"method": "r²SCAN", "program": "dft", "energy_above_hull_meV_per_atom": 48, "magnetic_order": "antiferromagnetic"}, "notes_on_the_results": {"notes": ["With 2% less and more volume (steps of 0.02 in ln V), and the shape and atoms relaxed, in the same magnetic order, the pressure changes by +2.53 and −2.31 GPa, which is a bulk modulus of 121 GPa. Each 1% of volume changes a by 0.38%, b by 0.27% and c by 0.35%.", "The integral of the spin density's size, which is 0.61 μB per atom, changes by −2.62% when squeezed and by +2.50% when stretched, so d ln m/d ln V is 1.28.", "The remaining notes are on the crystal's structure and ground state.", "Another structure of this formula, one built by analogy in space group P4/mbm, lies 28 meV per atom below the crystal.", "In its magnetic order, a distortion strains the crystal by up to 0.6% and shifts atoms by up to 0.03 Å, which is averaged out in the structure that is given."]}, "run_times": {"this_property": ["r²SCAN relaxation in a fixed cell, 9 runs (10 atoms, 480 k-points, spin-polarised): from 24 s (2 steps) to 40 s (5 steps) on 16 vCPUs (AMD EPYC), summing to 4.8 min."]}}